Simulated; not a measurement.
{"formula": "Rb2WBr2Cl4", "space_group": "I4/mmm", "property": "magnetic ground state among collinear orders", "method": {"name": "r²SCAN+U+rVV10 (U = 3 eV on W)", "program": "dft", "known_error": "On oxides and halides with a U in our tests, it told rightly whether a magnet has a net moment or is an antiferromagnet in 158 of 184, missed measured ordered moments by 0.3 μB on average, and gave an order to 10 of 11 that really have none. Its competing phases and elements may have used any of our builds. Put on one zero, their energies agreed within 0.13 meV per atom in nine of ten, but about one magnetic run in fifty ended in another state."}, "notes": ["The moments are spins alone, and a site's is that within a sphere whose radius is about 0.4 of its atom's shortest bond. That holds only a third to three quarters of a 4d or 5d ion's spin.", "The values with spin–orbit coupling rest on a further run, with no atom moved and the spins started along c. All the others leave it out.", "The magnetic orders were compared without spin–orbit coupling, which is strong on W, and can change which is lowest."], "caution": "Some of these results are doubtful; see the notes after them.", "structure": {"cell": {"a": 7.047, "c": 10.506}, "sites": [["Rb", "4d", 0, 0.5, 0.25], ["W", "2a", 0, 0, 0], ["Br", "4e", 0, 0, 0.2462], ["Cl", "8h", 0.2389, 0.2389, 0]], "relaxed_in": "r²SCAN+U+rVV10 (U = 3 eV on W)", "starting_structure": "a calculated one from the Alexandria database"}, "values": {"magnetic_order": "antiferromagnetic", "kind_of_order_is_decided_in_this_method": true, "net_moment_μB_per_formula_unit": 0.0, "site_moments_μB": {"W": [1.25, -1.25]}, "with_spin_orbit": {"sizes_of_spin_moments_μB": {"W": 1.22}}, "without_it_on_the_same_k_points": {"sizes_of_spin_moments_μB": {"W": 1.25}}, "list_of_orders": [{"order": "the ground state's order (spins opposed in none of the W–W pairs at 7.05 Å and all at 7.24 Å)", "energy_meV_per_magnetic_atom": -6.2}, {"order": "spins opposed in all of the W–W pairs at 7.05 Å and half at 7.24 Å", "energy_meV_per_magnetic_atom": -3.4}, {"order": "spins opposed in half of the W–W pairs at 7.05 Å and half at 7.24 Å", "energy_meV_per_magnetic_atom": -3.3}, {"order": "parallel spins", "energy_meV_per_magnetic_atom": 0}]}, "ground_state": {"method": "r²SCAN+U+rVV10", "program": "dft", "energy_above_hull_meV_per_atom": 0}, "notes_on_the_results": {"notes": ["By their coarse meshes of k-points, the list's energies can be several meV off.", "Spins are parallel out to 7.05 Å, and opposed in all of the W–W pairs at 7.24 Å and in none at 9.97 Å. The spins form alternating (001) layers, 5.3 Å apart. With its spins parallel, the net moment is 2.00 μB per formula unit, which counts the spin outside the spheres too.", "This is the lowest state found from five collinear starts. The list's distances and energies, per W, are from rougher runs with fewer k-points, on the structure relaxed from parallel spins. With the full k-points, and relaxed only where that promised a gain, this state lies 6.3 meV per W below parallel spins. Relaxing this order promised next to no gain, so its structure is the one to which the parallel start relaxed. The list leaves out the state without moments, which lies at +1751.", "The electrons with a U may settle in several states, and this is the lowest that a search found in this cell.", "The gap in r²SCAN+U+rVV10 may be too narrow, but a U on Mo or W can also open a gap in a crystal that is really a metal."]}}